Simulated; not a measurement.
{"formula": "Ca2LaPaO6", "space_group": "R3", "property": "spin–orbit splittings at the band edges", "method": {"name": "r²SCAN with spin–orbit coupling", "program": "dft", "known_error": "In our tests on 11 semiconductors with no atom heavier than tellurium, r²SCAN's split-off energies were typically 5% under the measured ones (in Carrier and Wei, arXiv:cond-mat/0403409), while its gaps are usually too narrow, and its spin splittings have had only one test against measurement (Sakano et al., arXiv:1205.3005)."}, "notes": ["The bands, and so the gap, were made self-consistent with spin–orbit coupling, with no atom moved.", "Coordinates of k are in the reciprocal axes of the conventional cell.", "The remaining notes are on the crystal's structure and ground state.", "Few compounds of Pa have been made, so a missing competing phase is likelier than usual.", "Where empty 5f levels set the gap, that in r²SCAN can be far narrower than a hybrid functional's, and we haven't tested it against measurement.", "With spin–orbit coupling a gap in r²SCAN is usually too narrow, so it needn't be nearer the real one than the gap without."], "values": {"r²SCAN_gap_without_the_coupling_eV": 3.86, "r²SCAN_gap_with_the_coupling_eV": 3.61, "valence_top_at": "near k = (0.12, 0.31, 0.56)", "conduction_bottom_at": "near k = (0, 0.42, 0.33)", "valence_spin_splitting_meV": 130, "conduction_spin_splitting_meV": 44}, "structure": {"cell": {"a": 5.95, "c": 15.353}, "sites": [["Ca", "3a", 0, 0, 0], ["Ca", "3a", 0, 0, 0.4934], ["La", "3a", 0, 0, 0.219], ["Pa", "3a", 0, 0, 0.7085], ["O", "9b", 0.0408, 0.3472, 0.7726], ["O", "9b", 0.0548, 0.6647, 0.2801]], "relaxed_in": "r²SCAN", "starting_structure": "a calculated one from the Alexandria database"}, "ground_state": {"method": "r²SCAN", "program": "dft", "energy_above_hull_meV_per_atom": 77, "magnetic_order": "none"}, "notes_on_the_results": {"notes": ["Without the coupling, neither edge is a threefold level that lies clear of the other bands, so no split-off energy is given.", "Spins at the valence edge: the band's two branches lie 130 meV apart. The edge is a valley away from the k-points at which time reversal makes them meet, so it has no linear coefficient. Of such points the band comes nearest to the edge at the zone-boundary point k = (0, 0.5, 1), 19 meV lower, near which its branches part by 2αk, with α of 0.30 eV Å roughly along [1 3 1], 0.14 roughly along [3 1 0], and next to nothing at right angles to both.", "Spins at the conduction edge: the band's two branches lie 44 meV apart. The edge is a valley away from the k-points at which time reversal makes them meet, so it has no linear coefficient. Of such points the band comes nearest to the edge at the zone-boundary point k = (0.5, 0, 0.5), 14 meV higher, near which its branches part by 2αk, with α of 0.12 eV Å roughly along [2 1 −1], under 0.05 roughly along [3 1 1], and next to nothing at right angles to both."]}, "run_times": {"this_property": ["r²SCAN+SOC single point with band energies (10 atoms, 4×4×4 k-mesh, with a search for the band edges over many further k-points): 26 s on 16 vCPUs (Intel Xeon)."]}}